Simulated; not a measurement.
{"formula": "V3Cr2Ru", "space_group": "P4/mmm", "property": "magnetocrystalline anisotropy and orbital moments", "method": {"name": "r²SCAN with spin–orbit coupling, in the projected form, by second variation, summed by tetrahedra", "program": "dft", "known_error": "On 20 ferromagnetic metals in our tests, given their measured structures and orders, it had the measured easy direction for 16 and the anisotropy constant within a factor of two for 10, but another order can reverse its sign. r²SCAN has no unique form for spins that can tilt. On 60 random magnets with small cells, in the DFT code but with smearing, older PAW data and coarser k-meshes, the spin–orbit part in its multicollinear form, which we trust less, differed from the projected form's by a median of 21%, and had the other sign for 6. In the projected form, second variation came within 10% of self-consistent runs for 56 of the 58 of those that had both."}, "notes": ["In the calculated order, spins are opposed in all of the Cr–V2 pairs at 2.53 Å and in all of the Cr–V1 pairs at 2.55 Å. An element's sites are numbered as they come in the structure. The real crystal's pattern can be another.", "The anisotropy is for 0 K, and includes the dipolar energy. We haven't tested the orbital moments against measurements.", "The remaining notes are on the crystal's structure and ground state.", "r²SCAN puts the magnetic metals Cr, Fe and Co too low in energy beside many of their compounds, so one that has been made can seem unstable, most of all where that element is among its competing phases.", "r²SCAN can give a metal moments that are too large, or that the real one lacks, and can choose the wrong order."], "structure": {"cell": {"a": 2.947, "c": 8.87}, "sites": [["V", "1a", 0, 0, 0], ["V", "2g", 0, 0, 0.3269], ["Cr", "2h", 0.5, 0.5, 0.1657], ["Ru", "1d", 0.5, 0.5, 0.5]], "relaxed_in": "r²SCAN", "starting_structure": "a calculated one from the Open Quantum Materials Database"}, "values": {"anisotropy_constant_MJ_per_m3": 0.097, "anisotropy_energy_meV_per_magnetic_atom": 0.0093, "easy_axis": "c", "direction_is_clear_of_the_k_point_error": true, "spin_magnetisation_T": 0.09, "orbital_moments_μB": {"spins along c": {"V1": -0.02, "V2": -0.011, "Cr": -0.004, "Ru": 0.02}, "spins along a": {"V1": -0.017, "V2": -0.012, "Cr": -0.003, "Ru": 0.017}}}, "ground_state": {"method": "r²SCAN", "program": "dft", "energy_above_hull_meV_per_atom": 41, "magnetic_order": "ferrimagnetic"}, "notes_on_the_results": {"notes": ["Spin–orbit coupling is added to the collinear state by second variation. In r²SCAN the spin moments within atomic spheres are V1 −1.12, V2 −0.72, Cr 1.51, Ru 0.31 μB. The magnetic atoms are taken to be those of V1, V2 and Cr.", "The easy axis is c. Spins at right angles to it, along a, cost 0.0093 meV per magnetic atom more, so K = 0.097 MJ/m³, to within about 0.017 from the k-points and how they are summed.", "In meV per magnetic atom, the energy along a less that along c is made of +0.0121 from spin–orbit coupling in second variation with smearing, −0.0008 from removing the smearing and −0.0019 from the dipolar fields between the atoms (without a sample's shape). Half the change in each element's spin–orbit energy is V +0.0008, Cr +0.0025, Ru +0.0084. That splits what two elements cause together equally between them, and would add up to the first part if second order were exact.", "Orbital moments are means over a site's atoms, projected on orthogonalised (Löwdin) atomic orbitals, in second variation, and positive where parallel to the atom's spin.", "The anisotropy field 2|K|/M would be 2.61 T and the hardness 3.73, but no field, magnetic hardness or energy product is given as a value where μ₀M is under 0.2 T.", "The dipolar part is summed over the spin density of the run without spin–orbit coupling. It leaves out each atom's field on itself, taking an atom to be all the points that lie nearest to it.", "In its projected form, r²SCAN sees the spin density only along the direction that is being tested, so a tilt of the spins away from that direction has no exchange field.", "The finest k-mesh has 3,888 points. The directions' energies are summed on it by tetrahedra, which have no smearing but converge more slowly with the k-mesh. The density, the spin and orbital moments and the elements' shares have a Gaussian smearing of 0.1 eV. The PAW data and the cutoff, of 528 eV, are the defaults of the DFT code."]}, "run_times": {"this_property": ["r²SCAN single point (6 atoms, 486 k-points, spin-polarised): 13 s on 4 vCPUs (Intel Xeon).", "NumPy and SciPy, dipolar sum over the spin density: 2 s on 4 vCPUs (Intel Xeon).", "r²SCAN single point with force-theorem magnetic anisotropy, continued from the converged state (6 atoms, 486 k-points, 3,888-point k-mesh for the non-self-consistent bands, spin-polarised): 82 s on 4 vCPUs (Intel Xeon).", "Together these used 6.5 vCPU-minutes."]}}